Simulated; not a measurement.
{"formula": "Ru2MnGe", "space_group": "Fm-3m", "property": "relaxed structure and ground state", "method": {"name": "r²SCAN", "program": "dft", "in_general": "The crystal is relaxed with density functional theory in a plane-wave PAW code, using r²SCAN, a meta-GGA functional, with spin. DFT starts from a learned potential's guess (PET-MAD or PET-OMat) where that lies near the starting structure, and from the starting structure too where the guess goes far. A few collinear magnetic orders are tried wherever a moment survives, and the relaxation keeps the starting symmetry unless such an order lowers it. All this is at 0 K, for perfectly ordered crystals, without zero-point energy, spin–orbit coupling, a Hubbard U or long-range dispersion forces.", "caveats": ["In our tests r²SCAN made most magnetic metals' net moments too large, a few by over half. A weak moment can be several times too large, and even a large one may not be real."]}, "notes": ["In our tests r²SCAN made most magnetic metals' net moments too large, a few by over half. A weak moment can be several times too large, and even a large one may not be real."], "caution": "Some of these results are doubtful; see the notes after them.", "structure": {"cell": {"a": 5.971}, "sites": [["Ru", "8c", 0.25, 0.25, 0.25], ["Mn", "4a", 0, 0, 0], ["Ge", "4b", 0.5, 0.5, 0.5]], "relaxed_in": "r²SCAN", "starting_structure": "a calculated one from the Materials Cloud three-dimensional crystals database, as copied in the data set Massive Atomic Diversity", "before_relaxation": {"space_group": "Fm-3m", "cell": {"a": 5.924}, "sites": [["Ru", "8c", 0.25, 0.25, 0.25], ["Mn", "4a", 0, 0, 0], ["Ge", "4b", 0.5, 0.5, 0.5]]}}, "values": {"volume_Å3_per_atom": 13.31, "density_g_per_cm3": 10.29, "formation_energy_eV_per_atom": -0.352, "cohesive_energy_eV_per_atom": 5.28, "band_gap_eV": 0.0, "magnetic_order": "antiferromagnetic", "net_spin_moment_μB_per_formula_unit": 0.0, "largest_atomic_spin_moment_μB": 3.37}, "notes_on_the_results": {"notes": ["Relaxed Ru₂MnGe: space group Fm-3m, 4 atoms in the primitive cell, 13.31 Å³ per atom, 10.29 g/cm³", "Neighbours: Ru has 4 Mn at 2.59 Å, 4 Ge at 2.59 Å and 6 Ru at 2.99 Å. Mn has 8 Ru at 2.59 Å and 6 Ge at 2.99 Å. Ge has 8 Ru at 2.59 Å and 6 Mn at 2.99 Å.", "Formation energy: −0.352 eV per atom, from hcp Ru (space group P6_3/mmc), antiferromagnetic δ-Mn (space group Im-3m, lower in r²SCAN than its usual form) and Ge (space group Fd-3m).", "Magnetism: antiferromagnetic, with no net moment. Spins are opposed in half of the Mn–Mn pairs at 4.22 Å and in all at 5.97 Å. The spins form alternating (111) layers, 3.4 Å apart. The moments within atomic spheres, whose radii are about 0.4 of each atom's shortest bond and so grow with it, are Ru ±0.07, Mn ±3.37 μB.", "This is the lowest state found from four collinear starts. On the structure relaxed from parallel spins, rougher runs with fewer k-points give the states these energies in meV per Mn, by the share of Mn–Mn pairs that are opposed: this order (half at 4.22 Å and all at 5.97 Å), −75; parallel, 0; 2/3 at 4.22 Å and none at 5.97 Å, +32; 2/3 at 4.22 Å and 1/3 at 5.97 Å, +57. With each relaxed and with the full k-points, this state lies 77 meV per Mn below parallel spins.", "This order shifts atoms by up to 0.01 Å, which is averaged out in the structure above.", "Band gap (r²SCAN): none, so it is a metal. The density of states at the Fermi level, averaged over about 0.1 eV, is 0.52 per eV per atom."]}, "run_times": {"this_calculation": ["r²SCAN single point, 8 runs (spin-polarised): from 3 s (4 atoms, 6×6×6 k-mesh) to 16 s (8 atoms, 864 k-points) on 4 vCPUs (AMD EPYC), summing to 65 s.", "r²SCAN relaxation (4 atoms, 9×9×9 k-mesh, spin-polarised, 4 steps): 8 s on 4 vCPUs (AMD EPYC).", "r²SCAN relaxation, 2 runs (spin-polarised, 5 steps): 9 s (4 atoms, 16×16×16 k-mesh) and 10 s (8 atoms, 392 k-points) on 16 vCPUs (AMD EPYC).", "r²SCAN single point with band energies (8 atoms, 864 k-points, bands at 213 k-points, spin-polarised): 33 s on 16 vCPUs (Intel Xeon).", "Together these used 19 vCPU-minutes."]}}